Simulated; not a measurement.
{"formula": "La2Pt2Ga", "space_group": "Cmmm", "property": "optical response and colour of a metal", "method": {"name": "r²SCAN", "program": "dft", "known_error": "In our tests on 21 metals, its reflectance near 633 nm missed the measured one by 4 percentage points in the median, but by 19 to 28 in copper, TiN and AuAl₂, and in an earlier test by 38 in VN."}, "notes": ["The spectrum is that of independent particles, without local fields or spin–orbit coupling. The free electrons' damping isn't calculated, but taken as 0.1 eV. The transitions between bands are smeared by 0.1 eV, and their lifetimes, which would smooth peaks and dips, are left out.", "A reflectance is a flat surface's at normal incidence, and the colour is that of its mirror reflection in daylight. They and ε are means over polarisations. The film is free-standing and has that mean ε, and the sunlight is AM1.5G. The sphere is far smaller than the wavelength, and a value for a range is a mean over photon energy. The dip is the lowest clear local minimum from 390 to 750 nm, and its place is only rough.", "r²SCAN misplaces the f levels of La, so the transitions from or to them are unreliable.", "The lowest plasmon is taken as the first energy at which ε₁ rises through zero with an ε₂ under 2, or under 5 if that zero is sharp. The strongest peak of energy loss can lie far higher. Over 8 eV ε₁ often grazes zero, so the plasmon can be many eV wide, and another zero could have counted. Its energy hasn't been tested against measurement."], "structure": {"cell": {"a": 4.216, "b": 14.546, "c": 3.941}, "sites": [["La", "4i", 0, 0.131, 0], ["Pt", "4j", 0, 0.3191, 0.5], ["Ga", "2c", 0.5, 0, 0.5]], "relaxed_in": "r²SCAN", "starting_structure": "a guess, made by putting other elements into a known structure and scaling its cell"}, "values": {"unscreened_plasma_energy_of_free_electrons_eV": 3.86, "least_unscreened_plasma_energy_over_polarisations_eV": 3.63, "polarisation_of_plasmon_and_onset": "along a", "lowest_plasmon_eV": 12.48, "interband_onset_eV": null, "reflectance_percent": {"450 nm": 43, "550 nm": 44, "633 nm": 53, "650 nm": 54}, "permittivity_at_633_nm": {"ε1": -3.3, "ε2": 15}, "dip_in_reflectance": {"wavelength_nm": 510, "reflectance_percent": 42}, "interband_ε2": {"0.5 eV": 51, "0.75 eV": 32, "1 eV": 27, "1.25 eV": 27, "1.5 eV": 24, "2 eV": 14, "3 eV": 12, "5 eV": 8.3}, "plasmonic_quality_−ε1/ε2_at_633_nm": 0.23, "colour_CIELAB": {"L*": 74, "a*": 6, "b*": 4, "C*": 7}, "sunlight_absorbed_by_an_opaque_piece_percent": 45, "daylight_through_a_10_nm_film_percent": 35, "width_of_hyperbolic_range_eV": 0.0, "absorption_of_a_small_sphere_in_water_um2_per_um3": {"400 to 700 nm": 18, "700 to 1350 nm": 6.0}, "mean_interband_ε2_from_800_to_2500_nm": 30}, "ground_state": {"method": "r²SCAN", "program": "dft", "energy_above_hull_meV_per_atom": 86, "magnetic_order": "none"}, "notes_on_the_results": {"notes": ["The free electrons' plasma energy is 3.86 eV (4.1 along a, 3.6 along b and 3.8 along c). The plasmon is given for light polarised along a, where the crystal conducts best. That polarisation's ε₁ first rises through zero at 1.18 eV, but with an ε₂ of 26 that is too damped to count as a plasmon. The lowest zero that is sharp, or has little loss, is the plasmon at 12.48 eV.", "For light polarised along a, the ε₂ of the transitions between bands is already over 1 at 0.3 eV, the lowest energy that is looked at, so no onset is given. A clear window, in which it stays under 1 just above the plasmon, is looked for only where the plasmon lies under 5 eV.", "At 633 nm, by axis, ε is −7.0 + 18i along a, −2.5 + 14i along b and −0.54 + 12i along c. Depending on the polarisation, it reflects 61% along a, 52% along b and 47% along c, a contrast of 14 points.", "The absorption of a small sphere of it in water has no strong, clear peak between 0.5 and 5 eV, but rises to 61 μm² per μm³ by 5 eV. The sphere's plasmon needs ε₁ near −3.5 and a small ε₂.", "From 2.51 eV to 2.96 eV, ε₁ is negative for one polarisation and positive for another, and that is the widest of several such stretches. But to count as hyperbolic it has to be larger in size than ε₂ in both, and no such range is 0.05 eV wide. Within that stretch it comes nearest at 2.72 eV, where ε is 2.5 + 11i along a, −2.6 + 12i along b and 7.4 + 12i along c."]}, "run_times": {"this_property": ["r²SCAN single point with independent-particle optics (5 atoms, 480 k-points, 120-point k-mesh for the optics, 107 bands, k·p interpolation between the k-points): 75 s on 4 vCPUs (AMD EPYC)."]}}